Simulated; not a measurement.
{"formula": "MgGa2SiAs4", "space_group": "I-42m", "property": "Seebeck coefficient against doping and temperature", "of": {"carriers": "electrons"}, "method": {"name": "Boltzmann equation at a constant relaxation time, on r²SCAN's bands with spin–orbit coupling", "program": "The DFT code and BoltzTraP2 26.3.1"}, "notes": ["BoltzTraP2 interpolated the bands from 227 k-points that symmetry leaves distinct, and misses further points near the edges by about 1 meV.", "Each mass is that of one parabolic band with as many electrons and the same conductivity or Seebeck coefficient.", "The values without an axis are for grains of all orientations side by side.", "While one sign of carrier conducts, the coefficient depends on how the relaxation time changes with energy, and not on its length. The second set of values has scattering in proportion to the density of states, which in doped crystals missed measurements by more, nearly always falling short, and sometimes had the wrong sign.", "Doping only moves the Fermi level in the static crystal's bands, which is crude at 10²¹ per cm³. Phonon drag and polarons are left out, and whether the crystal can be so doped or so heated isn't calculated.", "The remaining notes are on the crystal's structure and ground state.", "The gap in r²SCAN is typically 20 to 30% too narrow, by our tests."], "caution": "Some of these results are doubtful; see the notes after them.", "structure": {"cell": {"a": 5.769, "c": 11.111}, "sites": [["Mg", "2a", 0, 0, 0], ["Ga", "4d", 0, 0.5, 0.25], ["Si", "2b", 0, 0, 0.5], ["As", "8i", 0.2341, 0.2341, 0.3751]], "relaxed_in": "r²SCAN", "starting_structure": "a calculated one from the Alexandria database"}, "values": {"net_doping_per_cm3": [1e+18, 1e+19, 1e+20, 1e+21], "seebeck_coefficient_microvolt_per_K": {"300 K": [-314, -155, -50, null], "600 K": [-432, -244, -98, null], "900 K": [-500, -308, -145, null]}, "seebeck_coefficient_with_scattering_by_density_of_states_microvolt_per_K": {"300 K": [-186, -77, -18, null], "600 K": [-323, -154, -41, null], "900 K": [-400, -213, -67, null]}, "seebeck_coefficient_by_axis_microvolt_per_K": {"a": {"300 K": [-313, -155, -51, null], "600 K": [-433, -246, -100, null], "900 K": [-502, -310, -147, null]}, "c": {"300 K": [-318, -155, -46, null], "600 K": [-430, -241, -93, null], "900 K": [-495, -302, -138, null]}}, "conductivity_over_relaxation_time_1e18_per_ohm_m_s": {"300 K": [0.21, 1.9, 14, null], "600 K": [0.17, 1.7, 14, null], "900 K": [0.15, 1.5, 13, null]}, "conductivity_over_relaxation_time_by_axis_1e18_per_ohm_m_s": {"a": {"300 K": [0.22, 2.0, 15, null], "600 K": [0.18, 1.8, 15, null], "900 K": [0.16, 1.6, 14, null]}, "c": {"300 K": [0.18, 1.7, 12, null], "600 K": [0.15, 1.5, 12, null], "900 K": [0.13, 1.3, 11, null]}}, "undoped_seebeck_coefficient_microvolt_per_K": {"600 K": -589, "900 K": -395}, "undoped_seebeck_coefficient_with_scattering_by_density_of_states_microvolt_per_K": {"600 K": -892, "900 K": -620}, "undoped_seebeck_coefficient_by_axis_microvolt_per_K": {"a": {"600 K": -630, "900 K": -429}, "c": {"600 K": -500, "900 K": -318}}, "undoped_conductivity_over_relaxation_time_1e18_per_ohm_m_s": {"600 K": 7.6e-05, "900 K": 0.0064}, "undoped_conductivity_over_relaxation_time_by_axis_1e18_per_ohm_m_s": {"a": {"600 K": 7.9e-05, "900 K": 0.0067}, "c": {"600 K": 7e-05, "900 K": 0.0059}}, "undoped_carriers_of_each_sign_per_cm3": {"600 K": 340000000000000.0, "900 K": 3.3e+16}, "fermi_level_above_the_conduction_band_bottom_eV": {"300 K": [-0.01, 0.07, 0.24, null], "600 K": [-0.11, 0.02, 0.23, null], "900 K": [-0.23, -0.04, 0.2, null]}, "conductivity_mass_in_electron_masses": {"300 K": [0.14, 0.15, 0.2, null], "600 K": [0.16, 0.17, 0.2, null], "900 K": [0.19, 0.19, 0.22, null]}, "seebeck_mass_in_electron_masses": {"300 K": [0.25, 0.3, 0.36, null], "600 K": [0.31, 0.32, 0.38, null], "900 K": [0.35, 0.36, 0.42, null]}, "highest_power_factor_over_relaxation_time_1e10_W_per_m_K2_s": {"300 K": 4.7, "600 K": 16, "900 K": 40}, "doping_at_that_power_factor_per_cm3": {"300 K": 2e+19, "600 K": 5e+20, "900 K": 6e+20}, "seebeck_coefficient_at_that_power_factor_microvolt_per_K": {"300 K": -119, "600 K": -58, "900 K": -87}, "with_a_coefficient_of_at_least_100_microvolt_per_K": {"highest_power_factor_over_relaxation_time_1e10_W_per_m_K2_s": {"600 K": 14, "900 K": 31}, "doping_at_that_power_factor_per_cm3": {"600 K": 6e+19, "900 K": 3e+20}, "seebeck_coefficient_at_that_power_factor_microvolt_per_K": {"600 K": -125, "900 K": -100}}, "gap_of_these_bands_eV": 1.12}, "ground_state": {"method": "r²SCAN", "program": "dft", "energy_above_hull_meV_per_atom": 14, "magnetic_order": "none"}, "notes_on_the_results": {"notes": ["The bands have a gap of 1.12 eV, against a gap of 1.19 eV without spin–orbit coupling.", "Within 0.3 eV of their bottom, the conduction bands have minima at Γ (one valley) and at the zone-boundary point k = (0.5, 0.5, 0) (2 valleys, 0.04 eV higher). Here k is in the reciprocal axes of the conventional cell. Valleys with a barrier of under 15 meV between them count as one.", "The undoped values hang on the gap, and the coefficient above all on the assumption that electrons and holes have the same relaxation time. At 600 and 900 K they hold only for a perfect crystal, since a real one's defects can outnumber so few carriers. At 600 K the coefficient can be tens of μV/K off, since the sums count no state over 18 kT from the Fermi level. At 300 K the gap is too wide for the sums to give them.", "A null Seebeck coefficient at one doping is where the Fermi level would lie over 0.5 eV beyond the gap, which wasn't calculated.", "The highest power factor is sought among the dopings of 10¹⁷ to 10²¹ per cm³ that give the coefficient the carriers' own sign, and leave the Fermi level within 0.5 eV of the gap. At 600 and 900 K it is still rising at one of those limits. At 600 and 900 K its coefficient is under 100 μV/K in size, so the carriers' own conduction of heat would leave a poor thermoelectric."], "on_the_method": {"known_error": "In our only tests with gaps over 1 eV in r²SCAN, on three oxides and TiCoSb, whose gaps reach 2.2 eV, it fell short of all 14 measured coefficients, typically by a third."}}, "run_times": {"this_property": ["r²SCAN+SOC single point with band energies, 4 runs (8 atoms, 75 k-points): from 15 s (bands at 27 k-points) to 34 s (bands at 104 k-points) on 16 vCPUs (AMD EPYC), summing to 98 s.", "BoltzTraP2, band interpolation and Boltzmann transport (8 atoms, 14 bands, 227 irreducible k-points): 11 s on 4 vCPUs (AMD EPYC).", "BoltzTraP2, band interpolation and search for valleys (8 atoms, 14 bands, 227 irreducible k-points): 10 s on 4 vCPUs (AMD EPYC).", "Together these used 28 vCPU-minutes."]}}